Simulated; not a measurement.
{"formula": "InHf2Te4", "space_group": "P2/m", "property": "relaxed structure and formation energy", "method": {"name": "r²SCAN+rVV10", "program": "dft"}, "notes": ["A learned potential took the relaxation's first steps, and DFT finished it. No distortion of lower symmetry was looked for, except any that an order of spins or orbitals brings, so the crystal may be unstable against one.", "The values with spin–orbit coupling rest on a further run, with no atom moved. All the others leave it out.", "The hull is built from a list of measured and predicted phases of these elements, in the same method. Most of those were relaxed by a learned potential and then loosely by DFT, which in a few left the potential's cell as it was.", "In our tests the cohesive energies of 22 transition metals missed by 0.4 eV per atom on average, and a compound carries its elements' errors in proportion.", "The states at the Fermi level are averaged over about 0.1 eV.", "A label such as Hf1 counts that element's sites, in the structure's order.", "The formation energy is relative to fcc In, hcp Hf and trigonal Te.", "Our list of phases has no other structure of this formula, so none was compared."], "values": {"formation_energy_eV_per_atom": -0.765, "energy_above_hull_meV_per_atom": 76, "cohesive_energy_eV_per_atom": 4.48, "band_gap_eV": 0.0, "states_at_fermi_level_per_eV_per_atom": 0.37, "unenhanced_sommerfeld_coefficient_mJ_per_K2_per_mol_of_atoms": 0.87, "density_g_per_cm3": 7.32, "volume_Å3_per_atom": 31.81, "magnetic_order": "none", "formation_energy_with_spin_orbit_eV_per_atom": -0.755, "band_gap_with_spin_orbit_eV": 0.0, "states_at_fermi_level_with_spin_orbit_per_eV_per_atom": 0.38, "dimensions_of_bonding": 3, "is_polar": false, "nearest_neighbours_Å": {"Hf–Te": 2.88, "In–Te": 3.24}, "neighbours": {"In": "6 Te (2 at 3.24 and 4 at 3.26 Å) [InTe₆ octahedron, angles 75 to 105°]", "Hf1": "6 Te (4 at 2.90 and 2 at 2.91 Å) [HfTe₆ octahedron, angles 87 to 93°]", "Hf2": "6 Te (2 at 2.88 and 4 at 2.89 Å) [HfTe₆ octahedron, angles 87 to 93°]", "Te1": "3 Hf (1 at 2.88 and 2 at 2.90 Å) and 1 In at 3.24 Å", "Te2": "3 Hf (2 at 2.89 and 1 at 2.91 Å) and 2 In at 3.26 Å"}, "shortest_distances_of_other_pairs_Å": {"Hf–Hf": 3.98, "In–In": 3.99}, "lowest_mixture_of_other_formulas": [{"formula": "HfTe2", "space_group": "P-3m1", "share_of_atoms": 0.857, "formation_energy_eV_per_atom": -0.981, "structure_is_from": "the Materials Project"}, {"formula": "In", "share_of_atoms": 0.143}], "energy_above_that_mixture_meV_per_atom": 76}, "structure": {"cell": {"a": 6.898, "b": 3.988, "c": 8.4, "beta": 105.51}, "sites": [["In", "1a", 0, 0, 0], ["Hf", "1f", 0, 0.5, 0.5], ["Hf", "1g", 0.5, 0, 0.5], ["Te", "2m", 0.2398, 0, 0.7167], ["Te", "2n", 0.2649, 0.5, 0.2831]], "relaxed_in": "r²SCAN+rVV10", "before_relaxation": {"source": "a calculated one from the Alexandria database", "space_group": "P2/m", "cell": {"a": 6.907, "b": 4.006, "c": 8.692, "beta": 105}, "sites": [["In", "1a", 0, 0, 0], ["Hf", "1f", 0, 0.5, 0.5], ["Hf", "1g", 0.5, 0, 0.5], ["Te", "2m", 0.2362, 0, 0.7104], ["Te", "2n", 0.2663, 0.5, 0.2885]]}}, "notes_on_the_results": {"notes": ["Through its 6 Te, In shares edges with 2 In and 6 Hf, and corners with 6 Hf. Through its 6 Te, Hf1 shares edges with 4 In and 6 Hf. Through its 6 Te, Hf2 shares edges with 2 In and 6 Hf, and corners with 6 In.", "No lower state came from starting with parallel or opposed spins."], "on_the_method": {"known_error": "On compounds with a large volume per atom in our tests, it missed measured formation enthalpies by 0.06 eV per atom and volumes by 1.7% on average. Its competing phases and elements may have used any of our builds. Put on one zero, their energies agreed within 0.13 meV per atom in nine of ten, but about one magnetic run in fifty ended in another state."}}, "run_times": {"relaxation_and_ground_state": ["The learned potential PET-MAD, first guess at the structure, which DFT may not use (7 atoms): 13 s on 4 vCPUs (Intel Xeon).", "r²SCAN+rVV10 single point, 3 runs (7 atoms): from 13 s (144 k-points, light settings) to 16 s (48 k-points, spin-polarised) on 4 vCPUs (AMD EPYC), summing to 43 s.", "r²SCAN+rVV10 single point, 9 runs: from 8 s (7 atoms, 144 k-points, spin-polarised, light settings) to 16 s (14 atoms, 72 k-points, spin-polarised, light settings) on 16 vCPUs (AMD EPYC), summing to 1.8 min.", "r²SCAN+rVV10 relaxation (7 atoms, 168 k-points, 6 steps): 14 s on 16 vCPUs (AMD EPYC).", "r²SCAN+rVV10 single point with band energies (7 atoms, 200 k-points, bands at 276 k-points): 13 s on 16 vCPUs (AMD EPYC).", "r²SCAN+rVV10 single point with density of states (7 atoms, 96 k-points, 768-point k-mesh for the density of states): 10 s on 16 vCPUs (AMD EPYC).", "r²SCAN+rVV10+SOC single point with density of states (7 atoms, 96 k-points, 768-point k-mesh for the density of states): 41 s on 16 vCPUs (AMD EPYC).", "Together these used 53 vCPU-minutes."]}}